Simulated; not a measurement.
{"material": "amorphous MgAl₂O₄", "defect": "interstitial Na", "method": "These results are calculated by density functional theory, in the hybrid HSE06 unless a key names another functional. The film is modelled by 6 periodic cells, with no surface, which were chosen from 8 for a low energy and a wide gap. First the learned potential PET-MAD-S 1.6 quenched them from the melt at about 60 K/ps, with springs to keep hot anions from pairing. r²SCAN then aged each by keeping whichever of over 100 local disturbances lowered it, and r²SCAN+rVV10 relaxed it to zero stress. Plain r²SCAN then relaxed its atoms once more. Each site is a random hollow of a cell. The film only relaxes about the defect, and isn't melted or annealed with it, so an impurity that was there during growth may be bonded otherwise. The search can move the defect by a bond or more, and to another place at each charge. Our plane-wave PAW DFT code relaxed each charge at fixed volume and spin, first in r²SCAN (500 eV) from distorted starts and from the neighbouring charges' structures, and then in HSE06 (450 eV) from the best of those, at the k-point (¼, ¼, ¼), with Γ too for the band edges. Spin–orbit coupling and zero-point motion are left out. Charged cells have Kumagai and Oba's correction, and vertical levels that of Gake et al., both in our own code, with the film's dielectric constants from perturbation theory in r²SCAN, at Γ in one to three of its cells.", "known_error": "In our tests, mostly on vacancies, H and main-group guests in oxides and nitrides, a site's thermodynamic level in HSE06 moved by 0.05 eV in VASP at the same structures (root mean square), by 0.2 in a cell four times as large, and by 0.2 with 60% more starts, which moved a mean of six sites by 0.1. Most hardly moved, and a few by 1 eV or more. Those starts moved HSE06's vertical levels by 0.4 eV, and formation energies in both HSE06 and r²SCAN by 0.2, apart from two sites in Si₃N₄. Where we compared them, HSE06's gaps of such cells lay from about 1.5 eV under measured ones (SiO₂ and AlN) to about 1 over (Nb₂O₅), so whether a level near an edge is in a real film's gap isn't settled.", "check_against_measurements": "In HSE06, eleven vertical levels in amorphous oxides were 0.9 eV from measured absorption, photoemission and detrapping energies (root mean square), which misses our bar of 0.6, though an absorption also has the attraction that these leave out. The error in a change was 1.2 eV, against 2.1 for predicting none. HSE06's thermodynamic levels in two silicate glasses failed against redox potentials in melts: under 80% of pairs were in order, and changes were worse than predicting none. A melt compensates each charge and these cells don't, and the errors follow the defect's charge, by about 1 eV for each unit.", "definitions": "A level is the Fermi level at which two relaxed charges are equal in energy, whatever barrier lies between them. A vertical level keeps the atoms of its first charge, and has no attraction between electron and hole. Each method's edges are its own highest filled and lowest empty levels of the same cell with nothing added. They can be tail states, and they and the film's own traps can lie on the miscoordinated atoms that a fast quench leaves. U is the level at which a charge gains an electron less that at which it loses one. It is given only at sites where every carrier is on or beside the defect, and the spin on the Na changes in both steps with no bond between anions made or broken, so its mean needn't be the difference of the mean levels. A carrier counts as spread if under about half of it lies in a sphere of 15 atoms' volume. So small a cell can't hold a shallow, hydrogen-like state. A state with no unpaired electron is spin-restricted. Each method has its own state of each charge, which is the lowest that it found, except that one with a spread carrier has to be 0.7 eV lower to count, and one with a carrier trapped elsewhere 0.5 eV. Charges that weren't tried can be lower, as the film itself can trap further carriers. A bond is any contact within 0.45 Å of the covalent radii's sum that no third atom bridges at over 80°. Formation energies have the Fermi level at the method's own valence edge, and exchange atoms with bcc Na. They leave out what the glass itself gained, where undoing the defect shows a gain. If the Na held all the change, its formal valence would be the charge. An atom's spin or share is that in its Voronoi cell.", "charges_tried": ["+1", "0"], "site": "4 of 6", "place_angstrom": [9.39, 4.73, 4.4], "the_host_cells_atoms_by_number_of_bonds_in_r2scan": {"Al": {"4": 17, "5": 12, "6": 1}, "Mg": {"4": 2, "5": 10, "6": 3}, "O": {"3": 31, "4": 28, "5": 1}}, "structure_before_relaxing_made_from_the_r2scan_host": {"lattice_angstrom": [[10.444, 0.222, -0.094], [0.224, 10.214, -0.147], [-0.093, -0.145, 10.696]], "positions_angstrom": {"Al1": [1.56, 7.45, 5.1], "Al2": [9.04, 6.85, 1.68], "Al3": [9.81, 1.46, 1.77], "Al4": [3.2, 3.42, 0.84], "Al5": [8.44, 3.86, 2.87], "Al6": [8.09, 1.88, 8.45], "Al7": [9.81, 1.36, 4.62], "Al8": [7.35, 6.23, 4.12], "Al9": [9.14, 6.56, 6.67], "Al10": [1.12, 4.91, 5.64], "Al11": [6.88, 1.6, 2.47], "Al12": [9.56, 4.02, 7.74], "Al13": [4.34, 8.57, 5.95], "Al14": [4.89, 1.39, 5.29], "Al15": [9.99, 6.61, 9.59], "Al16": [1.63, 2.19, 6.66], "Al17": [5.8, 3.65, 0.7], "Al18": [0.41, 9.26, 9.66], "Al19": [5.21, 4.76, 3.37], "Al20": [2.48, 5.48, 3.13], "Al21": [4.63, 5.59, 9.39], "Al22": [2.87, 0.14, 8.32], "Al23": [5.43, 0.89, 10.17], "Al24": [9.54, 8.55, 4.09], "Al25": [2.09, 7.3, 8.08], "Al26": [6.61, 6.91, 7.16], "Al27": [8.11, 9.04, 8.88], "Al28": [4.19, 0.54, 2.51], "Al29": [6.11, 6.61, 1.08], "Al30": [0.45, 1.93, 9.69], "Mg31": [7.06, 9.34, 1.25], "Mg32": [1.3, 8.36, 2.09], "Mg33": [10.09, 9.68, 6.64], "Mg34": [7.19, 3.07, 5.45], "Mg35": [5.02, 8.3, 9.54], "Mg36": [2.17, 4.36, 9.06], "Mg37": [2.09, 2.47, 3.36], "Mg38": [4.05, 5.4, 6.24], "Mg39": [6.93, 9.64, 4.4], "Mg40": [0.44, 4.18, 1.06], "Mg41": [4.25, 7.99, 2.67], "Mg42": [4.82, 2.73, 8.03], "Mg43": [2.34, 0.21, 0.55], "Mg44": [2.3, 10.03, 4.06], "Mg45": [2.82, 6.97, 0.18], "O46": [9.09, 5.72, 8.35], "O47": [3.42, 5.05, -0.1], "O48": [1.19, 6.08, 9.14], "O49": [3.03, 9.58, 2.22], "O50": [10.14, 7.71, 5.7], "O51": [7.15, 3.19, 1.75], "O52": [6.05, 5.21, 0.01], "O53": [2.13, 6.29, 6.5], "O54": [0.07, 0.75, 0.32], "O55": [0.87, 3.11, 7.97], "O56": [8.77, 2.72, 4.21], "O57": [1.8, 3.33, 5.32], "O58": [7.84, 7.93, 4.11], "O59": [1.18, 5.92, 4.21], "O60": [5.8, 6.38, 2.85], "O61": [5.37, 2.8, 6.18], "O62": [1.35, 0.5, 9.12], "O63": [10.02, 5.01, 6.24], "O64": [6.7, 9.49, 9.87], "O65": [6.29, 1.48, 4.11], "O66": [3.06, 1.74, 1.6], "O67": [0.76, 8.47, 8.05], "O68": [2.63, 6.87, 2.15], "O69": [5.97, 6.66, 8.73], "O70": [1.65, 8.66, 0.1], "O71": [5.64, 9.43, 2.85], "O72": [3.16, 1.57, 7.33], "O73": [8.26, 0.61, 2.05], "O74": [6.42, 1.73, 8.91], "O75": [8.63, 5.62, 2.92], "O76": [0.89, 8.78, 4.16], "O77": [5.43, 9.94, 5.75], "O78": [9.87, 8.18, 2.36], "O79": [3.94, -0.04, 9.73], "O80": [4.83, 7.7, 0.66], "O81": [3.22, 8.86, 7.28], "O82": [6.76, 4.44, 4.1], "O83": [4.64, 3.85, 2.01], "O84": [7.59, 6.01, 5.95], "O85": [9.02, 10.15, 4.85], "O86": [0.5, 1.07, 3.29], "O87": [0.56, 0.92, 6.05], "O88": [10.03, 6.04, 0.49], "O89": [8.81, 0.24, 8.41], "O90": [9.7, 3.21, 1.79], "O91": [2.01, 4.08, 2.23], "O92": [7.96, 8.05, 7.43], "O93": [8.31, 2.92, 7.04], "O94": [5.66, 0.99, 1.31], "O95": [7.58, 7.48, 1.01], "O96": [4.03, 4.53, 8.05], "O97": [3.52, 1.23, 4.17], "O98": [3.22, 8.22, 4.66], "O99": [5.18, 7.06, 6.16], "O100": [3.52, 7.06, 9.07], "O101": [1.53, 3.05, 10.5], "O102": [9.43, 8.31, 9.82], "O103": [4.6, 2.6, 10.32], "O104": [3.79, 5.1, 4.29], "O105": [9.31, 2.89, 9.31], "Na106": [9.39, 4.73, 4.4]}}, "gap_in_hse06_ev": 5.07, "gap_in_r2scan_ev": 3.99, "levels": [{"charges": "+1/0", "above_valence_edge_in_hse06_ev": 4.84, "below_conduction_edge_in_hse06_ev": 0.23, "above_valence_edge_in_r2scan_ev": 3.93, "notes_on_hse06": ["Here a carrier lies mainly on the film's atoms beyond the defect's first neighbours at charge 0, in a trap that the film has anyway or that the defect made."]}], "states_in_hse06": [{"charge": "+1", "unpaired_electrons": 0, "lowest_of_the_charges_tried_at_fermi_levels": "below 4.84 eV", "formation_energy_in_r2scan_ev": -2.5, "correction_included_in_hse06_ev": 0.32, "bonds_of_the_added_Na": "O at 2.20, O at 2.33, O at 2.33, O at 2.33, O at 2.36, O at 2.49, O at 2.60 Å", "unpaired_electrons_tried_in_either_method": [0], "starts": {"HSE06": 1, "r²SCAN": 7}, "largest_force_ev_per_angstrom": 0.012, "relaxed_positions_of_atoms_that_moved_over_0.15_angstrom": {"Al5": [8.21, 3.82, 2.78], "Al10": [1.22, 4.85, 5.98], "Al12": [9.6, 4.08, 7.59], "Al30": [0.4, 1.81, 9.91], "Mg43": [2.47, 0.11, 0.53], "O51": [7.05, 3.1, 1.66], "O54": [-0.08, 0.71, 0.37], "O55": [1.05, 3.62, 7.57], "O57": [1.76, 3.32, 5.16], "O59": [1.26, 5.85, 4.38], "O63": [9.93, 5.06, 6.02], "O105": [9.5, 2.88, 9.1], "Na106": [10.37, 4.38, 3.84]}}, {"charge": "0", "unpaired_electrons": 1, "carriers": "some trapped elsewhere in the film", "lowest_of_the_charges_tried_at_fermi_levels": "above 4.84 eV", "formation_energy_in_r2scan_ev": 1.43, "bonds_of_the_added_Na": "O at 2.19, O at 2.27, O at 2.29, O at 2.31, O at 2.33, O at 2.62 Å", "atoms_with_most_spin": [{"atom": "Al10", "spin": 0.37, "from_the_added_atom_angstrom": 2.5, "bonds": "O at 1.77, O at 1.85, O at 1.85, O at 1.92 Å"}], "other_minima": [{"uncorrected_energy_over_this_in_hse06_ev": 0.46, "unpaired_electrons": 1, "carriers": "some spread over the cell"}], "unpaired_electrons_tried_in_either_method": [1], "starts": {"HSE06": 2, "r²SCAN": 16}, "largest_force_ev_per_angstrom": 0.021, "relaxed_positions_of_atoms_that_moved_over_0.15_angstrom": {"Al5": [8.22, 3.81, 2.82], "Al10": [1.45, 4.88, 5.95], "O51": [7.03, 3.12, 1.7], "O53": [2.23, 6.52, 6.56], "O55": [0.78, 2.96, 7.98], "O57": [1.59, 3.21, 5.16], "O59": [1.28, 5.85, 4.39], "O63": [10.17, 5.04, 6.27], "O96": [4.21, 4.57, 8.1], "Na106": [10.29, 4.44, 4.02]}}]}